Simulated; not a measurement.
{"formula": "MgPdSn3", "space_group": "C2/m", "property": "electric field gradients and quadrupole couplings", "method": {"name": "r²SCAN", "program": "our DFT code", "known_error": "In our tests on 74 crystals, 83 quadrupole couplings of various elements lay typically 10% from the measured ones, and within 25% four times in five, though small ones can be far off."}, "notes": ["The gradients are for atoms at rest. Vzz is the tensor's principal value of largest size. A coupling is the size of eQVzz/h, for the isotope's tabulated quadrupole moment Q (Stone, IAEA, INDC(NDS)-0833, 2021). A site's number counts its element's sites in the structure's order.", "Spin–orbit coupling is left out, which can move the gradients at and beside Sn. In our tests it moved some heavy elements' by next to nothing, and Bi's in Bi₂Se₃ by over half.", "The gradient at Pd is what is left of large parts that cancel. In our repeats of gradients over 0.3 × 10²¹ V/m² that passed our other checks, our DFT code's and VASP's sizes differed by over a quarter at 3 of 36 sites of Pd and 12 of 55 of Pt.", "The remaining notes are on the crystal's structure and ground state.", "r²SCAN puts grey tin, the reference for Sn, about 0.1 eV per atom too far below white tin, the metal (against the real difference in Mehl et al., arXiv:2010.07168). So a metal's formation energy can be about 0.1 eV too high for each Sn atom, as our fit to measured intermetallics also finds, with a wide scatter. That changes its energy above the hull only where elemental Sn is a competing phase."], "caution": "Some of these results are doubtful; see the notes after them.", "values": {"sites": {"Mg": {"Vzz_1e21_V_per_m2": 2.02, "asymmetry": 0.49, "Vzz_axis": "along b", "isotope": "25Mg", "quadrupole_coupling_size_MHz": 9.71, "highest_NQR_line_MHz": 2.79}, "Pd": {"Vzz_1e21_V_per_m2": 1.99, "asymmetry": 0.16, "isotope": "105Pd", "quadrupole_coupling_size_MHz": 31.8, "highest_NQR_line_MHz": 9.48}, "Sn1": {"Vzz_1e21_V_per_m2": -10.7, "asymmetry": 0.0}, "Sn2": {"Vzz_1e21_V_per_m2": -8.44, "asymmetry": 0.92}}}, "structure": {"cell": {"a": 10.194, "b": 8.678, "c": 6.622, "beta": 126}, "sites": [["Mg", "4i", 0.0556, 0, 0.2606], ["Pd", "4i", 0.2582, 0, 0.1241], ["Sn", "4i", 0.4142, 0, 0.6605], ["Sn", "8j", 0.1969, 0.2009, 0.7349]], "relaxed_in": "r²SCAN", "starting_structure": "a calculated one from the Alexandria database"}, "ground_state": {"method": "r²SCAN", "program": "our DFT code", "energy_above_hull_meV_per_atom": 130, "magnetic_order": "none"}, "notes_on_the_results": {"notes": ["At Pd, Sn1 and Sn2, a coarser mesh of k-points may change the gradient by up to a quarter, or by 0.04 × 10²¹ V/m² where it is small.", "Where the asymmetry is near 1, Vzz's sign and axis say little."]}, "run_times": {"this_property": ["Our DFT code, r²SCAN single point with electric field gradients, 2 runs (10 atoms): 17 s (810 k-points) and 30 s (1,872 k-points) on 16 vCPUs (AMD EPYC)."]}}